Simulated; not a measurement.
{"series": "Ge in place of Ga at the dislocations of GaSb", "what_changes": "the dislocation", "about": "These values are gathered from the members' own records, and the series may have further members that aren't given here. A pair of members is compared in the methods that have both. The methods disagree on it if two put it in opposite orders, each by more than any stated margin, and it's otherwise too close to tell if one is within that margin. Signs are counted likewise. A percentage is null where the mean size is within the margin. Agreement between methods doesn't show that they're right.", "quantities": [{"quantity": "the binding energy at the best place found, with the Fermi level at mid-gap unless a note says otherwise, in eV (positive for attraction)", "methods_and_checks": ["Plane-wave PAW DFT, on periodic arrays of dislocations 1 to 4 nm apart. r²SCAN relaxed the structures, and the other methods are single points. This kind of calculation missed its small check against measurements. In Si, r²SCAN binds neutral O 44% and neutral B 90% more strongly than measured, and neutral Au 53% more weakly, though measurements average over sites. A weaker check of sites, mostly against images of nitride alloys, passed with 9 of 10: in eight cases in GaN, AlN and diamond (four from one experiment) r²SCAN puts the solute on the observed side of the core, as its size alone would, and in GaN it picks the dislocation that gathers more Al, but not the one that gathers more Mg. Binding energies in other hosts, and the charge levels, are unchecked."], "members": [{"member": "90° Shockley partial (Ga core; double period)", "note": "Its charge is +1 at the core and +1 in the perfect crystal. Its record lists doubts.", "r²SCAN": 0.62, "HSE06": 0.65, "dielectric-dependent r²SCAN hybrid": 0.64}, {"member": "90° Shockley partial (Sb core; double period)", "note": "Its charge is −1 at the core and +1 in the perfect crystal. In r²SCAN the clean cell would itself take up charge at that Fermi level, so the neutral line isn't the true reference there. Its record lists other doubts."}, {"member": "30° Shockley partial (Ga core)", "note": "Its charge is +1 at the core and +1 in the perfect crystal. Its record lists doubts.", "r²SCAN": 0.56, "HSE06": 0.59, "dielectric-dependent r²SCAN hybrid": 0.58}, {"member": "30° Shockley partial (Sb core)", "note": "Its charge is +1 at the core and +1 in the perfect crystal. Its record lists doubts.", "r²SCAN": 0.01, "HSE06": 0.02, "dielectric-dependent r²SCAN hybrid": 0.01}]}]}